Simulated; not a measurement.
{"formula": "BaSr2(PO4)2", "space_group": "R-3m", "property": "relaxed structure and formation energy", "method": {"name": "r²SCAN", "program": "dft", "known_error": "On oxides and halides in our tests, it missed measured formation enthalpies by 0.07 eV per atom and volumes by 1% on average. Its competing phases and elements may have used one too. Put on one zero, their energies agreed within 0.13 meV per atom in nine of ten, but about one magnetic run in fifty ended in another state."}, "notes": ["A learned potential took the relaxation's first steps, and DFT finished it. No distortion of lower symmetry was looked for, except any that an order of spins or orbitals brings, so the crystal may be unstable against one.", "The hull is built from a list of measured and predicted phases of these elements, in the same method. Most of those were relaxed by a learned potential and then loosely by DFT, which in a few left the potential's cell as it was.", "A label such as O1 counts that element's sites, in the structure's order.", "The formation energy is relative to bcc Ba, fcc Sr (ferromagnetic in r²SCAN, unlike the real metal; the moments lower that metal by about 8 meV per Sr atom), black P (measured enthalpies usually start from red P or else from white P, which lies higher) and O₂ molecules.", "Our list of phases has no other structure of this formula, so none was compared.", "The relaxed crystal is itself among the listed phases, one from the Materials Project.", "The gap in r²SCAN is typically 20 to 30% too narrow, by our tests."], "structure": {"cell": {"a": 5.448, "c": 20.258}, "sites": [["Ba", "3a", 0, 0, 0], ["Sr", "6c", 0, 0, 0.208], ["P", "6c", 0, 0, 0.4101], ["O", "6c", 0, 0, 0.3341], ["O", "18h", 0.1541, 0.8459, 0.5636]], "relaxed_in": "r²SCAN", "before_relaxation": {"source": "a calculated one from the Materials Project", "space_group": "R-3m", "cell": {"a": 5.535, "c": 20.424}, "sites": [["Ba", "3a", 0, 0, 0], ["Sr", "6c", 0, 0, 0.2093], ["P", "6c", 0, 0, 0.41], ["O", "6c", 0, 0, 0.3339], ["O", "18h", 0.1533, 0.8467, 0.5639]]}}, "values": {"formation_energy_eV_per_atom": -3.146, "energy_above_hull_meV_per_atom": 13, "cohesive_energy_eV_per_atom": 5.85, "band_gap_eV": 6.39, "gap_is_direct": false, "least_direct_gap_eV": 6.41, "density_g_per_cm3": 4.81, "volume_Å3_per_atom": 13.35, "magnetic_order": "none", "dimensions_of_bonding": 3, "is_polar": false, "nearest_neighbours_Å": {"P–O": 1.54, "Sr–O": 2.55, "Ba–O": 2.69}, "neighbours": {"Ba": "12 O (6 at 2.69 and 6 at 3.15 Å)", "Sr": "10 O (1 at 2.55, 3 at 2.72 and 6 at 2.76 Å)", "P": "4 O (1 at 1.54 and 3 at 1.55 Å)", "O1": "1 P at 1.54 Å, 1 Sr at 2.55 Å and 3 Ba at 3.15 Å", "O2": "1 P at 1.55 Å, 1 Ba at 2.69 Å and 3 Sr (1 at 2.72 and 2 at 2.76 Å)"}, "shortest_distances_of_other_pairs_Å": {"Ba–P": 3.51, "Sr–Sr": 3.56}, "lowest_mixture_of_other_formulas": [{"formula": "Sr3(PO4)2", "space_group": "R-3m", "share_of_atoms": 0.667, "formation_energy_eV_per_atom": -3.162, "structure_is_from": "the Materials Project"}, {"formula": "Ba3(PO4)2", "space_group": "R-3m", "share_of_atoms": 0.333, "formation_energy_eV_per_atom": -3.151, "structure_is_from": "the Materials Project"}], "energy_above_that_mixture_meV_per_atom": 13}, "notes_on_the_results": {"notes": ["Through its 12 O, Ba shares faces with 8 Sr, and edges with 6 Ba and 6 P. Through its 10 O, Sr shares faces with 4 Ba and 3 Sr, edges with 3 P, and corners with 6 Sr and 4 P. Through its 4 O, P shares edges with 3 Ba and 3 Sr, and corners with 4 Sr.", "No moments survive from a start with parallel spins.", "The band gap is indirect, from the zone-boundary point k = (0, 0, 1.5) to Γ. The least direct gap lies at a point near k = (0.06, 0, 1.49). Here k is in the reciprocal axes of the conventional cell."]}, "run_times": {"relaxation_and_ground_state": ["The learned potential PET-MAD, first guess at the structure, which DFT may not use (13 atoms): 12 s on 4 vCPUs (Intel Xeon).", "r²SCAN single point, 2 runs (13 atoms): 8 s (245 k-points) and 12 s (108 k-points, spin-polarised) on 4 vCPUs (Intel Xeon).", "r²SCAN relaxation (13 atoms, 108 k-points, 5 steps): 13 s on 4 vCPUs (Intel Xeon).", "r²SCAN single point with band energies, 3 runs (13 atoms, 108 k-points): from 5 s (bands at 20 k-points) to 11 s (bands at 51 k-points) on 4 vCPUs, summing to 23 s.", "Together these used 4.5 vCPU-minutes."]}}